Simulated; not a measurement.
{"formula": "KTl2NbO4", "space_group": "Pmn2_1", "property": "electric field gradients and quadrupole couplings", "method": {"name": "r²SCAN+rVV10", "program": "dft", "known_error": "In our tests on 74 crystals, 83 quadrupole couplings of various elements lay typically 10% from the measured ones, and within 25% four times in five, though small ones can be far off."}, "notes": ["The gradients are for atoms at rest. Vzz is the tensor's principal value of largest size. A coupling is the size of eQVzz/h, for the isotope's tabulated quadrupole moment Q (Stone, IAEA, INDC(NDS)-0833, 2021). A site's number counts its element's sites in the structure's order.", "Spin–orbit coupling is left out, which can move the gradients at and beside Tl. In our tests it moved some heavy elements' by next to nothing, and Bi's in Bi₂Se₃ by over half.", "We haven't compared a gradient at Tl with measurement, so the known error doesn't cover it.", "The remaining notes are on the crystal's structure and ground state.", "The gap in r²SCAN+rVV10 is typically 20 to 30% too narrow, by our tests.", "With spin–orbit coupling a gap in r²SCAN+rVV10 is usually too narrow, so it needn't be nearer the real one than the gap without."], "caution": "Some of these results are doubtful; see the notes after them.", "structure": {"cell": {"a": 7.912, "b": 7.622, "c": 5.712}, "sites": [["K", "2a", 0, 0.1684, 0], ["Tl", "4b", 0.2601, 0.3392, 0.5018], ["Nb", "2a", 0, 0.8966, 0.4921], ["O", "2a", 0, 0.1418, 0.5216], ["O", "2a", 0, 0.8399, 0.174], ["O", "4b", 0.189, 0.8086, 0.6366]], "relaxed_in": "r²SCAN+rVV10", "starting_structure": "a calculated one from the Alexandria database"}, "values": {"sites": {"K": {"Vzz_1e21_V_per_m2": 3.17, "asymmetry": 0.88, "isotope": "39K", "quadrupole_coupling_size_MHz": 4.63, "highest_NQR_line_MHz": 2.59}, "Tl": {"Vzz_1e21_V_per_m2": -17.4, "asymmetry": 0.52}, "Nb": {"Vzz_1e21_V_per_m2": -1.88, "asymmetry": 0.14, "Vzz_axis": "at 58° to its shortest bond (to O)", "isotope": "93Nb", "quadrupole_coupling_size_MHz": 14.5, "highest_NQR_line_MHz": 2.42}, "O1": {"Vzz_1e21_V_per_m2": -1.86, "asymmetry": 0.52, "isotope": "17O", "quadrupole_coupling_size_MHz": 1.15, "highest_NQR_line_MHz": 0.329}, "O2": {"Vzz_1e21_V_per_m2": -1.38, "asymmetry": 0.57, "isotope": "17O", "quadrupole_coupling_size_MHz": 0.853, "highest_NQR_line_MHz": 0.242}, "O3": {"Vzz_1e21_V_per_m2": 1.89, "asymmetry": 0.61, "isotope": "17O", "quadrupole_coupling_size_MHz": 1.17, "highest_NQR_line_MHz": 0.33}}}, "ground_state": {"method": "r²SCAN+rVV10", "program": "dft", "energy_above_hull_meV_per_atom": 93, "magnetic_order": "none"}, "notes_on_the_results": {"notes": ["Among the atoms of Nb, Vzz lies along 2 different directions.", "By Löwdin's projections, Nb's d orbitals hold 3.22 electrons, and dxy + dx²−y² − (dxz + dyz)/2 − dz² is −0.01, with z along the axis of Vzz. These counts move charge from anions to cations, so they compare only between sites with like neighbours, and to about 0.03 electron. A positive imbalance makes Vzz more positive, but uneven p orbitals, which aren't counted, often outweigh it.", "Where the asymmetry is near 1, Vzz's sign and axis say little."]}, "run_times": {"this_property": ["r²SCAN+rVV10 single point with electric field gradients (16 atoms, 120 k-points): 12 s on 16 vCPUs (Intel Xeon).", "r²SCAN+rVV10 single point (16 atoms, 120 k-points): 20 s on 16 vCPUs (Intel Xeon).", "Together these used 8.5 vCPU-minutes."]}}